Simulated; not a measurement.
{"formula": "LiCaAlF6", "space_group": "P-31c", "property": "electronic permittivity and Born charges", "method": {"name": "HSE06 perturbation theory, with the ions held, on the structure from r²SCAN", "program": "dft", "known_error": "In our tests of HSE06 on 19 crystals without moments, the electronic permittivity was typically 2% from the measured one, and at worst 35% too low."}, "notes": ["The indices and the reflectance, at normal incidence, hold well below the gap and above the vibrations, and the polarisability is by Clausius and Mossotti's relation. A single permittivity is a mean over directions, and the single index and the reflectance follow from the mean electronic permittivity. The principal indices are listed lowest first, and the birefringence is their spread.", "Tensors have x along a and y in the plane of a and b, and a Born tensor is that of the atom at its site's listed position, with a row for each direction of the field.", "The structure's stability wasn't tested in HSE06.", "The remaining notes are on the crystal's structure and ground state.", "The gap of a halide in r²SCAN is typically 25 to 35% too narrow, by our tests."], "values": {"electronic_permittivity": 1.95, "refractive_index": 1.39, "principal_refractive_indices": [1.395, 1.395, 1.395], "birefringence": 0.001, "reflectance_below_the_gap": 0.027, "electronic_polarisability_Å3_per_formula_unit": 5.95, "electronic_permittivity_tensor": [[1.94, 0, 0], [0, 1.94, 0], [0, 0, 1.95]], "born_charges_e": [{"site": "Li", "mean": 1.06, "tensor": [[1.12, 0, 0], [0, 1.12, 0], [0, 0, 0.95]]}, {"site": "Ca", "mean": 2.36, "tensor": [[2.3, -0.05, 0], [0.05, 2.3, 0], [0, 0, 2.48]]}, {"site": "Al", "mean": 2.84, "tensor": [[2.86, 0, 0], [0, 2.86, 0], [0, 0, 2.78]]}, {"site": "F", "mean": -1.04, "tensor": [[-0.94, -0.04, 0.02], [-0.05, -1.15, -0.31], [0.02, -0.3, -1.03]]}]}, "measured": ["Measured: refractive index 1.39 (trigonal, single crystal, average index)."], "structure": {"cell": {"a": 4.987, "c": 9.653}, "sites": [["Li", "2c", "1/3", "2/3", 0.25], ["Ca", "2b", 0, 0, 0], ["Al", "2d", "2/3", "1/3", 0.25], ["F", "12i", 0.0284, 0.3755, 0.6434]], "relaxed_in": "r²SCAN", "starting_structure": "a measured one from the Crystallography Open Database"}, "ground_state": {"method": "r²SCAN", "program": "dft", "energy_above_hull_meV_per_atom": 0, "magnetic_order": "none"}, "run_times": {"this_property": ["HSE06 single point (18 atoms, 18 k-points): 17 s on 16 vCPUs (Intel Xeon).", "HSE06 DFPT permittivity and Born charges with their ground state (18 atoms, 18 k-points, further k-points of its own for the field's response): 34 s on 16 vCPUs (AMD EPYC).", "Together these used 14 vCPU-minutes."]}}